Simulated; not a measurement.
{"formula": "LaScSe2", "space_group": "R3m", "property": "plasma frequency and Fermi velocity", "method": {"name": "r²SCAN", "program": "The DFT code and BoltzTraP2 26.3.1", "known_error": "In our tests on 28 metals, its plasma frequencies missed the measured ones by 13% in the median and were mostly too high, most of all in the magnets Fe and FeSn, at 1.7 and 2.6 times the measured."}, "notes": ["BoltzTraP2 interpolated the bands from 264 irreducible k-points. The sums over the Fermi surface are at 300 K, without spin–orbit coupling. The plasma frequency is Drude's, unscreened. All electrons are taken to have one mean free path λ, which isn't calculated. Correlations that make electrons heavier are left out."], "structure": {"cell": {"a": 3.985, "c": 21.323}, "sites": [["La", "3a", 0, 0, 0], ["Sc", "3a", 0, 0, 0.1754], ["Se", "3a", 0, 0, 0.5747], ["Se", "3a", 0, 0, 0.7656]], "relaxed_in": "r²SCAN", "starting_structure": "a calculated one from the Alexandria database"}, "values": {"plasma_frequency_eV": 2.13, "rms_fermi_velocity_1e5_m_per_s": 3.59, "resistivity_times_mean_free_path_1e-16_ohm_m2": 41.0, "lowest_plasma_frequency_eV": 1.69, "highest_plasma_frequency_eV": 2.31, "resistivity_times_mean_free_path_along_best_axis_1e-16_ohm_m2": 36.0, "resistivity_times_mean_free_path_along_worst_axis_1e-16_ohm_m2": 56.7}, "ground_state": {"method": "r²SCAN", "program": "dft", "energy_above_hull_meV_per_atom": 59, "magnetic_order": "none"}, "notes_on_the_results": {"notes": ["The plasma frequency is 2.31 eV in the ab plane and 1.69 along c, with a root mean square of 2.13. On their own k-mesh, these sums have 0.33 states per eV and atom at the Fermi level.", "The resistivity times λ is 36.0 × 10⁻¹⁶ Ω m² in the ab plane and 56.7 along c, with a harmonic mean of 41.0."]}, "run_times": {"this_property": ["r²SCAN single point with band energies, 3 runs (4 atoms, 500 k-points): from 14 s (bands at 98 k-points) to 27 s (bands at 320 k-points) on 4 vCPUs (Intel Xeon), summing to 61 s.", "BoltzTraP2, band interpolation and Boltzmann transport, 2 runs (4 atoms, 4 bands): 3 s (98 irreducible k-points) and 3 s (264 irreducible k-points) on 4 vCPUs (AMD EPYC).", "Together these used 4.5 vCPU-minutes."]}}